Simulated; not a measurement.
{"step": "H2* → 2 H*", "covered_by": "(Cp)*, 2 in the cell, or 1.2 a nm²", "abbreviations": {"Cp": "cyclopentadienyl, C5H5"}, "face": "Ir(111)", "about": "Part of a network of reactions for the thermal atomic layer deposition of Ir on itself. The slab was cut from the crystal at rev-vdW-DF2's lattice (a = 3.859 Å), and is 11.1 Å thick, with its lowest 67% of atoms held. In rev-vdW-DF2's tests of this slab with Cl, CO and an adatom, a finer k-mesh than the energies' moved an energy of adsorption by up to 0.02 eV (1.0%), a wider cell (where the site was the same) by 0.05 eV (2.3%), and more held layers by 0.06 eV (2.9%), where the percentages are of those energies' mean size.", "method": "Plane-wave PAW DFT in our DFT code. rev-vdW-DF2 made the structures and vibrations, from starts that learned potentials proposed, and r²SCAN+rVV10, optB88-vdW and RPBE are single points on those structures. optB88-vdW is close kin to rev-vdW-DF2, so their agreement shows little. RPBE has no dispersion, so it binds large fragments too weakly, to the slab and to each other. A star marks what is adsorbed. Energies are electronic, with no zero-point energy unless they say so. PET-MAD ran with D3 dispersion. The slab is Ir150, with its lowest 100 atoms held, in a cell of 1.61 nm² by 27.5 Å, with a dipole correction. Its k-mesh is 2×2 shifted for structures and 3×3 shifted for energies, which are extrapolated from a Gaussian smearing of 0.2 eV. Each energy had a search for lower electronic states. rev-vdW-DF2's also tested for a magnet, and the other methods have spin only where it found one. In a bond or a structure the slab's atoms are marked (s) and the layer's (l), and z is from the slab's highest atom under the layer alone. Atoms count as bonded within 1.22 times the sum of their covalent radii plus 0.1 Å, and hollows of different stacking aren't told apart. Wavenumbers are with the slab held still, so by the reduced mass the stretch of a bond to one of its atoms is too low, by up to about half where that atom is much the lighter. The layer is held still too, so the stretch of a heavy atom's bond to one of its light atoms can be several times too low. The layer's copies are spectators, and whatever the equation names is added to them. Every structure has that same count, which stay whole on the slab but are arranged anew, and its energy is taken against the layer alone, as its own search arranged it, which needn't be the lowest way. What is added can squeeze the spectators into the rest of a small cell, which can cost more than on a wide face at this coverage. Only a metal atom that is added, bare or in a complex, may bond to spectators, and not if one of its ligands is their like. Any other bond to one counts as another species, and so as another step. Whether such a layer would form, or last at a process's temperature, isn't tested here. Each reactant and product is at its lowest found, in a cell of its own with the whole layer. But H2* was sought by landing the free molecule, so a lower form may lie behind a barrier. A path may pass through such a form, and the values still count from the given one.", "the_layer_alone_in_rev-vdW-DF2": {"copies_by_their_bonds": {"C to 1 Ir (×5)": 2}}, "search": "The learned potential PET-MAD began 18 scans and 40 guesses with the bonds half made, tried tops in 64 further arrangements of the spectators, and refined the lowest. DFT tried 3 of its lowest paths, and a lower one may exist. Moves between sites, of the spectators too, are taken to be faster than the step.", "known_errors": ["Against 15 barriers of small molecules on Ru, Rh, Ir and NiAl, derived from measurements (three are those of functionals that match molecular beams, one of them RPBE), the mean absolute error was 0.41 eV (46% of the mean size) in rev-vdW-DF2, 0.50 (55%) in r²SCAN+rVV10, 0.35 (39%) in optB88-vdW and 0.16 (18%) in RPBE. On average rev-vdW-DF2 put the 7 from the gas 0.56 eV (77%) too low, the 5 splittings on the surface 0.29 eV (31%) too low and the 3 recombinations 0.28 eV (22%) too high. In rev-vdW-DF2, 29 differences between them of over 0.2 eV (0.87 on average) were 58% off, and 86% had the right sign. So rev-vdW-DF2 missed our pass mark (0.2 eV and 25%, with differences under 50% off and 85% right in sign). RPBE met it. Trends between faces are barely tested. No measured case had a halogen, a precursor or a large ligand, or was on Mo or a silicide.", "That check is of clean faces. Among spectators only two values were checked, water's binding among O on Ru and CO's barrier to burning among O on Rh (with 0.44 of a layer, against the measured 0.5), and the mean absolute error was 0.18 eV (20% of the mean size) in rev-vdW-DF2, 0.33 (37%) in r²SCAN+rVV10, 0.18 (21%) in optB88-vdW and 0.27 (30%) in RPBE. These are too few for a pass.", "A lower arrangement may exist. A fragment that is no step's reactant has seldom had such a start.", "Of 161 random states and tops on covered faces, a search twice as long from another seed found one lower by over 0.1 eV for 29 (18%), by 1.12 eV at most, and only a higher one for 25. It found one for 1 of the 2 that had none.", "In 14 random cases with no spin in the narrower cells, VASP's r²SCAN+rVV10 gave the saddles' heights over their two ends within 0.008 eV of this program's on average (1.0% of their mean size), and 0.04 eV at worst."], "outcome": "The top is a saddle that was converged on DFT's forces, with a negative curvature along its mode. DFT relaxations from its two sides gave the structures before and after it. Those could stop at 0.05 eV/Å, so either may be a shelf and no true minimum. The saddle's mode hardly changes the reacting H–H distance, so it's mainly another motion, such as a turn, a slide or an approach to the slab.", "top_above_the_reactants_eV": {"covered": {"rev-vdW-DF2": 0.17, "r²SCAN+rVV10": 0.11, "optB88-vdW": 0.19, "RPBE": 0.22, "range": "0.11 eV, 64% of their mean size (0.08 eV without RPBE)"}, "clean": {"rev-vdW-DF2": 0.06, "r²SCAN+rVV10": 0.0, "optB88-vdW": 0.07, "RPBE": 0.16}}, "top_above_the_free_molecule_eV": {"covered": {"rev-vdW-DF2": 0.08, "r²SCAN+rVV10": 0.02, "optB88-vdW": 0.08, "RPBE": 0.23, "range": "0.21 eV, 205% of their mean size (0.06 eV without RPBE)", "signs": "too near zero to tell"}, "clean": {"rev-vdW-DF2": 0.01, "r²SCAN+rVV10": -0.06, "optB88-vdW": 0.01, "RPBE": 0.18}}, "top_above_the_products_eV": {"covered": {"rev-vdW-DF2": 1.03, "r²SCAN+rVV10": 1.18, "optB88-vdW": 0.98, "RPBE": 0.93, "range": "0.25 eV, 24% of their mean size (0.20 eV without RPBE)"}, "clean": {"rev-vdW-DF2": 1.01, "r²SCAN+rVV10": 1.19, "optB88-vdW": 0.95, "RPBE": 0.93}}, "reaction_energy_eV": {"covered": {"rev-vdW-DF2": -0.86, "r²SCAN+rVV10": -1.07, "optB88-vdW": -0.79, "RPBE": -0.71, "range": "0.36 eV, 42% of their mean size (0.28 eV without RPBE)", "signs": "agree"}, "clean": {"rev-vdW-DF2": -0.96, "r²SCAN+rVV10": -1.18, "optB88-vdW": -0.88, "RPBE": -0.77}}, "rise_of_the_top_from_the_clean_face_eV": {"rev-vdW-DF2": 0.07, "r²SCAN+rVV10": 0.07, "optB88-vdW": 0.07, "RPBE": 0.05, "range": "0.02 eV, of values near zero (0.00 eV without RPBE)", "signs": "agree"}, "rates": {"about": "By transition-state theory, at kT/h over the highest in free energy of the top and the two sides, with no tunnelling, diffusion or count of equivalent paths. Where two fragments meet, a constant is per site, and is to be multiplied by both coverages. The adsorbate's atoms vibrate harmonically on a rigid slab, with imaginary modes and those under 50 cm⁻¹ raised to that, which understates the entropy of what is loosely bound. They leave out the layer's own vibrations and the entropy of its arrangements.", "°C": [200, 300, 400], "forward": {"rev-vdW-DF2_zero_point_change_to_the_top_eV": -0.02, "rev-vdW-DF2_prefactor_over_the_top_at_300_°C_per_s": "4.4e+12", "log10_rate_constant_per_s": {"rev-vdW-DF2": [11.0, 11.3, 11.5], "r²SCAN+rVV10": [11.6, 11.8, 12.0], "optB88-vdW": [10.8, 11.1, 11.3], "RPBE": [10.5, 10.9, 11.2], "range": [1.1, 0.9, 0.8], "range_without_RPBE": [0.8, 0.7, 0.7]}}, "backward": {"rev-vdW-DF2_zero_point_change_to_the_top_eV": -0.06, "rev-vdW-DF2_prefactor_over_the_top_at_300_°C_per_s": "1.9e+14", "log10_rate_constant_per_s": {"rev-vdW-DF2": [3.8, 5.8, 7.2], "r²SCAN+rVV10": [2.2, 4.4, 6.0], "optB88-vdW": [4.3, 6.1, 7.5], "RPBE": [4.9, 6.6, 7.9], "range": [2.7, 2.2, 1.9], "range_without_RPBE": [2.1, 1.7, 1.5]}}, "from_the_gas": {"about": "Of an ideal gas that is trapped at every collision, and then either leaves or takes this step, on 15 sites a nm². It assumes a free way to where the path begins, which may be a ready hole in the layer, so the real chance may be orders of magnitude lower.", "collisions_per_site_and_s_at_10_Pa": [57000.0, 52000.0, 48000.0], "log10_chance_per_collision_if_the_way_in_is_free": {"rev-vdW-DF2": [-1.3, -1.0, -0.8], "r²SCAN+rVV10": [-0.7, -0.5, -0.4], "optB88-vdW": [-1.3, -1.0, -0.8], "RPBE": [-2.8, -2.2, -1.8], "range": [2.1, 1.7, 1.4], "range_without_RPBE": [0.6, 0.5, 0.4]}}}, "in_rev-vdW-DF2": {"apart": {"H2*": "it lies clear of the slab", "H*": "H to 1 Ir"}, "along_the_path": {"before": {"eV_against_the_top_on_the_structures_mesh": -0.08, "parting_H1–H2_Å": 0.75, "bonded": "it lies clear of the slab"}, "top": {"eV_against_the_top_on_the_structures_mesh": 0.0, "parting_H1–H2_Å": 0.77, "bonded": "no bond to the slab"}, "after": {"eV_against_the_top_on_the_structures_mesh": -0.79, "parting_H1–H2_Å": 1.96, "bonded": "H to 1 Ir; H to 2 Ir"}}, "at_the_top": {"bonds_to_the_slab_Å": "none, and the nearest contact is 2.43 Å", "own_bonds_Å": {"H1–H2": 0.77}, "bader_charge_e": 0.0, "bader_charges_e": {"H1": 0.0, "H2": -0.0}, "work_function_eV": {"the_layer_alone": 4.5, "with_it": 4.39}, "wavenumbers_cm-1": "300i 67i 185 227 297 4053", "to_the_nearest_spectators_Å": ["H1–H(l) 4.42", "H1–H(l) 5.50"], "structure_Å": "H1 0.00 0.00 2.30; H2 0.41 0.64 2.23; H(l) -3.63 2.51 2.56; H(l) -4.49 -3.17 2.39"}}, "notes": ["Some of the clean face's values are from a cell of another width.", "On the clean face, the saddle's mode hardly changes the reacting H–H distance, so it's mainly another motion, such as a turn, a slide or an approach to the slab."], "doubts": ["Some of these results are doubtful; see the notes after them."], "notes_on_the_results": {"doubts": ["The clean face's top has a second imaginary mode, of 129i cm⁻¹, so a lower structure may lie near."]}, "run_times": ["a search for a fragment's layers with the learned potential PET-MAD (230 atoms): 4,885 s on 16 vCPUs (AMD EPYC).", "anneals by molecular dynamics, and relaxations with a learned potential, and not DFT (170 atoms): 148 s on one shared H100.", "relaxations with a learned potential, and not DFT (170 atoms): 1 s on one shared H100.", "rev-vdW-DF2 relaxation of a slab in our DFT code, 5 runs (170 atoms): 239 to 382 s each on 16 vCPUs (AMD EPYC, Intel Xeon).", "a run of our DFT code that needed more memory, 3 runs (170 to 172 atoms): 265 to 360 s each on 16 vCPUs (AMD EPYC, Intel Xeon).", "rev-vdW-DF2 single point on a slab in our DFT code, with a search for lower electronic states, 3 runs (170 to 172 atoms): 761 to 1,182 s each on 32 vCPUs (AMD EPYC).", "a search for a fragment's poses with the learned potential PET-MAD (152 atoms): 260 s on 16 vCPUs (AMD EPYC).", "a search for a step's saddles with the learned potential PET-MAD, 2 runs (152 to 172 atoms): 2,385 to 3,443 s each on 16 vCPUs (AMD EPYC).", "a search for a fragment's poses among spectators with the learned potential PET-MAD (172 atoms): 539 s on 16 vCPUs (Intel Xeon).", "rev-vdW-DF2 search for a saddle and its ends in our DFT code, with the learned potential PET-MAD choosing the steps (172 atoms): 5,852 s on 16 vCPUs (Intel Xeon).", "r²SCAN+rVV10 single point on a slab in our DFT code, with a search for lower electronic states, 2 runs (170 to 172 atoms): 618 to 979 s each on 16 vCPUs (AMD EPYC, Intel Xeon).", "optB88-vdW single point on a slab in our DFT code, with a search for lower electronic states, 2 runs (170 to 172 atoms): 256 to 434 s each on 16 vCPUs (AMD EPYC, Intel Xeon).", "RPBE single point on a slab in our DFT code, with a search for lower electronic states, 2 runs (170 to 172 atoms): 190 to 224 s each on 16 vCPUs (AMD EPYC, Intel Xeon).", "rev-vdW-DF2 single point on a slab in our DFT code, with a search for lower electronic states (170 atoms): 138 s on 16 vCPUs (AMD EPYC).", "rev-vdW-DF2 force constants of an adsorbate by finite differences in our DFT code (172 atoms): 595 s on 16 vCPUs (AMD EPYC)."]}